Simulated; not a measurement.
{"formula": "K4Sm3TbTe8", "space_group": "R-3m", "property": "band gap", "method": {"name": "HSE06, without phonons or spin–orbit coupling, but for the values that name the coupling", "program": "our DFT code", "known_error": "In our tests on six semiconductors with 4f electrons in the core, HSE06's gap was narrower than the measured one, mostly an edge of absorption, by 0.35 eV on average and by up to 0.6."}, "notes": ["Whether the gap is direct is left open, since the calculated cell is nearly 4 copies of a smaller one, whose bands it folds together.", "Real 4f levels can lie within the gap, and absorb light below it.", "The remaining notes are on the crystal's structure and ground state.", "Sm and Tb are calculated as trivalent, with their 4f electrons held in the core, so those moments and levels are left out. Their PAW files are pslibrary's, regenerated with an added f projector that was set by agreement with VASP.", "Sm's empty 4f level may really lie below the conduction band, and narrow the gap.", "The ground state's values with spin–orbit coupling are our DFT code's without it, plus the changes that VASP finds in r²SCAN, since our DFT code can't add it with our PAW files that hold 4f electrons in the core."], "caution": "The crystal's structure or ground state is in some doubt; see the notes after the results.", "structure": {"cell": {"a": 9.03, "c": 24.32}, "sites": [["K", "3a", 0, 0, 0], ["K", "9e", 0.5, 0, 0], ["Sm", "9d", 0.5, 0, 0.5], ["Tb", "3b", 0, 0, 0.5], ["Te", "6c", 0, 0, 0.2387], ["Te", "18h", 0.165, 0.835, 0.5715]], "relaxed_in": "r²SCAN+rVV10", "starting_structure": "a calculated one from the Alexandria database"}, "values": {"band_gap_eV": 1.86, "gap_type": null, "least_direct_gap_eV": null, "band_gap_with_spin_orbit_eV": 1.56}, "ground_state": {"method": "r²SCAN+rVV10", "program": "our DFT code", "energy_above_hull_meV_per_atom": 1, "band_gap_eV": 1.49, "band_gap_with_spin_orbit_eV": 1.2, "magnetic_order_without_4f_moments": "none"}, "notes_on_the_results": {"notes": ["The gap with spin–orbit coupling is HSE06's, less the 0.30 eV that the coupling takes from the gap in VASP's r²SCAN on this structure. That is only an estimate, and may be too wide, since VASP's band edges weren't searched for. The coupling can't be added in our DFT code, since our PAW files with 4f electrons in the core are only scalar-relativistic.", "The remaining notes are on the crystal's structure and ground state.", "The ground state's band edges weren't searched for again with spin–orbit coupling, so its gap with that may be too wide."]}, "run_times": {"this_property": ["Our DFT code, HSE06 single point with band energies (16 atoms, 3×3×3 k-mesh, bands at 2 k-points): 2.9 min on 16 vCPUs (Intel Xeon)."]}}